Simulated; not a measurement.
{"series": "BHF2*, on the clean faces of conductors", "what_changes": "the face", "about": "These values are gathered from the members' own records, and the series may have further members that aren't given here. A pair of members is compared in the methods that have both. The methods disagree on it if two put it in opposite orders, each by more than any stated margin, and it's otherwise too close to tell if one is within that margin. Signs are counted likewise. A percentage is null where the mean size is within the margin. Agreement between methods doesn't show that they're right.", "quantities": [{"quantity": "the energy of BHF2(g) → BHF2*, in eV", "methods_and_checks": ["Plane-wave PAW DFT. rev-vdW-DF2 made the structures and vibrations, from starts that learned potentials proposed, and r²SCAN+rVV10, optB88-vdW and RPBE are single points on those structures. optB88-vdW is close kin to rev-vdW-DF2, so their agreement shows little, and RPBE has no dispersion, so it binds large fragments too weakly. A star marks what is adsorbed. Each fragment is alone in its cell on a clean face, where a film that grows is crowded and rough. Energies are electronic, with no zero-point energy unless they say so. Against 9 binding energies of H, O and small molecules on Ru, Rh and Ir, derived from measurements, the mean absolute error was 0.33 eV (29% of the mean size) in rev-vdW-DF2, 0.49 (43%) in r²SCAN+rVV10, 0.33 (29%) in optB88-vdW and 0.29 (25%) in RPBE. In rev-vdW-DF2, all of them were too strong. RPBE's error is mostly that of NH₃ and two alkanes, which it binds too weakly or not at all. In rev-vdW-DF2, 7 differences between them of over 0.2 eV (0.61 on average) were 25% off, and 100% had the right sign. So rev-vdW-DF2 missed our pass mark (0.2 eV and 25%, with differences under 50% off and 85% right in sign). Trends between faces are barely tested. No measured case had a halogen, a precursor or a large ligand, or was on Mo or a compound."], "members": [{"member": "Ir(211)", "note": "In DFT 1 of its 5 starts didn't stay whole, and the lowest of those became BF2* + H*, so this minimum may be a high and short-lived one, whose energy is no guide to how strongly the face binds it.", "rev-vdW-DF2": -0.22, "r²SCAN+rVV10": -0.34, "optB88-vdW": -0.29, "RPBE": 0.12}, {"member": "Mo(110)", "rev-vdW-DF2": -1.16, "r²SCAN+rVV10": -1.42, "optB88-vdW": -1.12, "RPBE": -0.53}, {"member": "Mo(111)", "rev-vdW-DF2": -1.18, "r²SCAN+rVV10": -1.45, "optB88-vdW": -1.19, "RPBE": -0.6}, {"member": "Mo(321)", "rev-vdW-DF2": -1.19, "r²SCAN+rVV10": -1.41, "optB88-vdW": -1.15, "RPBE": -0.52}, {"member": "Pt(111)", "note": "In DFT 5 of its 6 starts didn't stay whole, and the lowest of those became BF2* + H*, so this minimum may be a high and short-lived one, whose energy is no guide to how strongly the face binds it.", "rev-vdW-DF2": -0.1, "r²SCAN+rVV10": -0.15, "optB88-vdW": -0.14, "RPBE": 0.05}, {"member": "Rh(100)", "note": "In DFT 5 of its 6 starts didn't stay whole, and the lowest of those became BF2* + H*, so this minimum may be a high and short-lived one, whose energy is no guide to how strongly the face binds it.", "rev-vdW-DF2": -0.1, "r²SCAN+rVV10": -0.14, "optB88-vdW": -0.14, "RPBE": 0.04}, {"member": "Ru(0001)", "rev-vdW-DF2": -0.98, "r²SCAN+rVV10": -1.29, "optB88-vdW": -0.91, "RPBE": -0.38}, {"member": "W(110)", "rev-vdW-DF2": -1.22, "r²SCAN+rVV10": -1.56, "optB88-vdW": -1.15, "RPBE": -0.6}], "agreement": {"margin": 0.05, "all methods but RPBE": {"on_each_member's_sign": {"agree": 8, "disagree": 0}, "on_each_pair's_order": {"agree": 21, "disagree": 0, "too_close_to_tell": 7}}, "all methods": {"on_each_member's_sign": {"agree": 5, "disagree": 1, "too_close_to_tell": 2}, "on_each_pair's_order": {"agree": 19, "disagree": 2, "too_close_to_tell": 7}}, "r²SCAN+rVV10 against rev-vdW-DF2": {"on_each_member's_sign": {"agree": 8, "disagree": 0}, "on_each_pair's_order": {"agree": 22, "disagree": 0, "too_close_to_tell": 6}, "mean_difference": -0.201, "mean_absolute_difference_as_percent_of_the_mean_size": 26.2, "mean_absolute_difference_in_changes_between_members_as_percent_of_their_mean_size": 23.8}, "optB88-vdW against rev-vdW-DF2": {"on_each_member's_sign": {"agree": 8, "disagree": 0}, "on_each_pair's_order": {"agree": 21, "disagree": 0, "too_close_to_tell": 7}, "mean_difference": 0.0075, "mean_absolute_difference_as_percent_of_the_mean_size": 6.2, "mean_absolute_difference_in_changes_between_members_as_percent_of_their_mean_size": 11.1}, "RPBE against rev-vdW-DF2": {"on_each_member's_sign": {"agree": 5, "disagree": 1, "too_close_to_tell": 2}, "on_each_pair's_order": {"agree": 20, "disagree": 2, "too_close_to_tell": 6}, "mean_difference": 0.466, "mean_absolute_difference_as_percent_of_the_mean_size": 60.7, "mean_absolute_difference_in_changes_between_members_as_percent_of_their_mean_size": 42.6}}}]}